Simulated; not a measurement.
{"formula": "ZnIn2TeSe3", "space_group": "P1", "property": "point defect", "of": {"defect": "Mg on In's site", "site": ["In", "1a", 0.4881, 0.5154, 0.0026]}, "method": {"name": "HSE06 supercell at one k-point, with the atoms held where r²SCAN+rVV10 left them after a search in PBEsol, and corrected for its size", "program": "VASP 6.6.1, with our DFT code for the band gap and the permittivities, and pydefect 0.10.1 for the correction", "known_error": "Only two deep acceptors' levels were checked, which were 0.06 and 0.13 eV deeper than measured; it binds localised holes less deeply than our study in r²SCAN, by up to 2 eV in the widest gaps."}, "notes": ["Charges from +3 to −1 were calculated, in a supercell of 49 atoms whose images lie 11.0 Å apart. There, at one mean-value k-point, away from Γ, VASP relaxed 19 defect structures with PBEsol, and then, with r²SCAN+rVV10, the best at each charge that the defect held. A relaxation stops, often at its first step in the second functional, once it is predicted to gain under 4 meV more in the first or 8 meV in the second, and that gain is counted. One that runs out of steps may have up to 50 meV left. The size correction (after Kumagai and Oba) uses a static permittivity of 10.3 to 11.1 by axis. Of two sites it is on the one that is lowest at a charge of −1, by 0.00 eV in PBEsol. Its other charges were started only there, and on another site its levels may differ.", "Only the nearest neighbours are listed, so longer bonds may be left out.", "A shallow level's depth isn't the hybrid's own, since the model takes its mass and permittivity from the study in r²SCAN.", "The remaining notes are on the crystal's structure and ground state.", "The gap in r²SCAN+rVV10 is typically 20 to 30% too narrow, by our tests."], "values": {"host_band_gap_eV": 1.66, "stable_charges": [0, -1], "further_charges_may_be_stable": true, "transition_levels": [{"charges": "0/-1", "above_valence_band_eV": 0.04, "below_conduction_band_eV": 1.62, "kind": "shallow acceptor"}]}, "structure": {"cell": {"a": 5.817, "b": 5.836, "c": 7.105, "alpha": 113.3, "beta": 113.18, "gamma": 90.82}, "sites": [["Zn", "1a", 0, 0, 0], ["In", "1a", 0.2588, 0.7745, 0.5139], ["In", "1a", 0.4881, 0.5154, 0.0026], ["Te", "1a", 0.8619, 0.3536, 0.2822], ["Se", "1a", 0.0892, 0.1414, 0.7466], ["Se", "1a", 0.385, 0.9214, 0.26], ["Se", "1a", 0.6464, 0.6243, 0.7455]], "relaxed_in": "r²SCAN+rVV10", "starting_structure": "a calculated one from the Open Quantum Materials Database"}, "ground_state": {"method": "r²SCAN+rVV10", "program": "our DFT code", "energy_above_hull_meV_per_atom": 9, "magnetic_order": "none"}, "notes_on_the_results": {"notes": ["VASP then ran HSE06 on three of the defect's structures and on the perfect cell, with the atoms held. Those are the states that were stable in r²SCAN or might become so, and the hybrid hasn't tested any other charge. The valence-band top is the perfect cell's highest level, moved by r²SCAN's step from its k-point to the true top, and the gap of 1.7 eV is HSE06's by our DFT code. These values leave out spin–orbit coupling, which narrows the ground state's gap by 0.10 eV.", "As the Fermi level rises through the gap, the defect's charge goes from 0 to −1. (0/−1) is shallow: no deeper state of its hole was found, and a hydrogen-like model with a calculated band mass of 0.33 free-electron masses binds it by roughly 0.04 eV. No positive state was found to be stable in the gap (but no starting structure put a second hole into the first one's distortion).", "Counting from the valence-band top, the study from r²SCAN+rVV10's energies, in the same gap, has (0/−1) at 0.05 eV. That study's energy at a charge of 0 isn't plain r²SCAN's, whose self-interaction tends to spread a carrier. The trapped hole's energy is taken from its orbital, as calculated in the same structure without that carrier.", "At a charge of −1, it has 3 Se at 2.56 Å and 1 Te at 2.78 Å, where In had 3 Se at 2.61 Å and 1 Te at 2.78 Å."]}, "run_times": {"this_property": ["Our DFT code, r²SCAN single point (7 atoms, 4×4×4 k-mesh): 17 s on 4 vCPUs (AMD EPYC).", "Our DFT code, r²SCAN single point (7 atoms, 240 k-points): 18 s on 16 vCPUs (AMD EPYC).", "Our DFT code, r²SCAN single point with band energies (7 atoms, 4×4×4 k-mesh, bands at 196 k-points): 18 s on 16 vCPUs (AMD EPYC).", "Our DFT code, r²SCAN single point with band energies (7 atoms, 4×4×4 k-mesh, bands at 7 k-points): 17 s on 4 vCPUs (AMD EPYC).", "Our DFT code, HSE06 single point with band energies (7 atoms, 100 k-points, bands at 2 k-points): 4.0 min on 16 vCPUs (AMD EPYC).", "Our DFT code, r²SCAN single point with band energies (7 atoms, 100 k-points, bands at 4 k-points): 18 s on 4 vCPUs (AMD EPYC).", "Our DFT code, r²SCAN DFPT Γ-point phonons, permittivity and Born charges with their ground state (7 atoms, 150 k-points, 648-point k-mesh for the density and further k-points of its own for the field's response): 4.7 min on 16 vCPUs (AMD EPYC).", "pydefect, finite-size charge corrections, 25 runs: 2 to 3 s each on 4 vCPUs, summing to 56 s.", "Its runs, timed or not, include those on the perfect crystal, and the semilocal search for the defect's structures."]}}